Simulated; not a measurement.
{"formula": "YCuMnTe3", "space_group": "Cmcm", "property": "relaxed structure and formation energy", "method": {"name": "r²SCAN+rVV10", "program": "dft", "known_error": "On layered crystals in our tests, it missed measured formation enthalpies by 0.08 eV per atom and volumes by 1.9% on average. Its competing phases and elements may have used any of our builds. Put on one zero, their energies agreed within 0.13 meV per atom in nine of ten, but about one magnetic run in fifty ended in another state."}, "notes": ["A learned potential took the relaxation's first steps, and DFT finished it. No distortion of lower symmetry was looked for, except any that an order of spins or orbitals brings, so the crystal may be unstable against one.", "The values with spin–orbit coupling rest on a further run, with no atom moved and the spins started along c. All the others leave it out.", "The hull is built from a list of measured and predicted phases of these elements, in the same method. Most of those were relaxed by a learned potential and then loosely by DFT, which in a few left the potential's cell as it was.", "In our tests the cohesive energies of 22 transition metals missed by 0.4 eV per atom on average, and a compound carries its elements' errors in proportion.", "A label such as Te1 counts that element's sites, in the structure's order.", "Our list of phases has no other structure of this formula, so none was compared.", "Its two gaps alone don't show whether spin–orbit coupling has inverted the bands.", "Without a U, the gap in r²SCAN+rVV10 of a compound with moments on an open d shell can be several times too narrow.", "With spin–orbit coupling a gap in r²SCAN+rVV10 is usually too narrow, unless the bands are inverted, so it needn't be nearer the real one than the gap without.", "r²SCAN+rVV10 can choose the wrong magnetic order, or give one to a crystal that really has none."], "values": {"formation_energy_eV_per_atom": -0.824, "energy_above_hull_meV_per_atom": 83, "cohesive_energy_eV_per_atom": 4.07, "band_gap_eV": 0.37, "gap_is_direct": false, "least_direct_gap_eV": 0.4, "density_g_per_cm3": 5.79, "volume_Å3_per_atom": 28.21, "magnetic_order": "antiferromagnetic", "kind_of_order_is_decided_in_this_method": true, "net_moment_μB_per_formula_unit": 0.0, "formation_energy_with_spin_orbit_eV_per_atom": -0.816, "band_gap_with_spin_orbit_eV": 0.22, "dimensions_of_bonding": 2, "is_polar": false, "nearest_neighbours_Å": {"Cu–Te": 2.58, "Cu–Mn": 2.63, "Y–Te": 3.09}, "neighbours": {"Y": "6 Te at 3.09 Å, 2 Mn at 3.42 Å and 4 Cu at 3.51 Å [YTe₆ octahedron, angles 84 to 96°]", "Cu": "4 Te (2 at 2.58 and 2 at 2.70 Å), 2 Mn at 2.63 Å and 4 Y at 3.51 Å [CuTe₄ tetrahedron, angles 95 to 114°]", "Mn": "2 Cu at 2.63 Å, 5 Te (4 at 2.87 and 1 at 3.17 Å) and 2 Y at 3.42 Å", "Te1": "2 Cu at 2.58 Å (106° apart), 2 Y at 3.09 Å and 1 Mn at 3.17 Å", "Te2": "1 Cu at 2.70 Å, 2 Mn at 2.87 Å and 2 Y at 3.09 Å"}, "lowest_mixture_of_other_formulas": [{"formula": "Y2Te3", "space_group": "Fddd", "share_of_atoms": 0.417, "formation_energy_eV_per_atom": -1.685, "structure_is_from": "the Materials Project"}, {"formula": "MnTe", "space_group": "P4/nmm", "share_of_atoms": 0.333, "formation_energy_eV_per_atom": -0.568, "structure_is_from": "our own calculations"}, {"formula": "Cu7Te4", "space_group": "P-3m1", "share_of_atoms": 0.229, "formation_energy_eV_per_atom": -0.071, "structure_is_from": "OQMD"}, {"formula": "Cu", "share_of_atoms": 0.021}], "energy_above_that_mixture_meV_per_atom": 83}, "structure": {"cell": {"a": 4.131, "b": 14.502, "c": 11.302}, "sites": [["Y", "4a", 0, 0, 0], ["Cu", "4c", 0, 0.479, 0.25], ["Mn", "4c", 0, 0.8669, 0.25], ["Te", "4c", 0, 0.0857, 0.25], ["Te", "8f", 0, 0.3527, 0.0742]], "relaxed_in": "r²SCAN+rVV10", "before_relaxation": {"source": "a calculated one from the Open Quantum Materials Database", "space_group": "Cmcm", "cell": {"a": 4.121, "b": 14.791, "c": 11.256}, "sites": [["Y", "4a", 0, 0, 0], ["Cu", "4c", 0, 0.482, 0.25], ["Mn", "4c", 0, 0.8737, 0.25], ["Te", "4c", 0, 0.0879, 0.25], ["Te", "8f", 0, 0.3544, 0.0757]]}}, "notes_on_the_results": {"notes": ["Through its 6 Te, Y shares faces with 2 Mn, edges with 2 Y and 4 Cu, and corners with 2 Y (Y–Te–Y 133°) and 4 Mn. Through its 4 Te, Cu shares faces with 2 Mn, edges with 4 Y, and corners with 2 Cu (Cu–Te–Cu 106°). Through its 5 Te, Mn shares faces with 2 Y and 2 Cu, edges with 2 Mn, and corners with 4 Y.", "The strongest bonds, judged by their lengths, form layers, and the shortest contact between those is Te–Te at 3.99 Å.", "The formation energy is relative to hcp Y (ferromagnetic in r²SCAN+rVV10, unlike the real metal; the moments lower that metal by about 40 meV per Y atom), fcc Cu, antiferromagnetic δ-Mn (lower in r²SCAN+rVV10 than its usual form) and trigonal Te.", "The MnTe in the mixture lies 12 meV per atom below its usual form, which is in space group P6_3/mmc (COD 1537607).", "The band gap is indirect, from Γ to the zone-boundary point k = (0, 1, 0). The least direct gap lies at the zone-boundary point k = (0, 1, 0). Here k is in the reciprocal axes of the conventional cell."]}, "run_times": {"relaxation_and_ground_state": ["The learned potential PET-OMat, first guess at the structure, which DFT may not use (12 atoms): 7 s on 4 vCPUs (AMD EPYC).", "r²SCAN+rVV10 single point (12 atoms, 24 k-points, spin-polarised): 18 s on 4 vCPUs (AMD EPYC).", "r²SCAN+rVV10 single point, 10 runs (spin-polarised, light settings): from 11 s (12 atoms, 144 k-points) to 48 s (24 atoms, 90 k-points) on 16 vCPUs (AMD EPYC), summing to 4.2 min.", "r²SCAN+rVV10 relaxation, 3 runs (12 atoms, spin-polarised): from 26 s (288 k-points, 2 steps) to 32 s (120 k-points, 8 steps) on 16 vCPUs (AMD EPYC), summing to 89 s.", "r²SCAN+rVV10 single point with band energies, 3 runs (12 atoms, spin-polarised): from 12 s (48 k-points, bands at 10 k-points) to 51 s (108 k-points, bands at 100 k-points) on 16 vCPUs (AMD EPYC), summing to 84 s.", "r²SCAN+rVV10+SOC single point with band energies, 2 runs (12 atoms, 48 k-points): 35 s (bands at 10 k-points) and 41 s (with a search for the band edges over many further k-points) on 16 vCPUs (AMD EPYC).", "Together these used 2.2 vCPU-hours."]}}